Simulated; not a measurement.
{"formula": "FeCo3", "space_group": "Pnma", "property": "magnetic ground state among collinear orders", "method": {"name": "r²SCAN", "program": "dft", "known_error": "On metals of V to Ni other than oxides and halides in our tests, it told rightly whether a magnet has a net moment or is an antiferromagnet in 82 of 96, made strong magnets' net moments 14% too large on average, and gave moments to 13 of 22 that have no magnetic order. Its competing phases and elements may have used any of our builds. Put on one zero, their energies agreed within 0.13 meV per atom in nine of ten, but about one magnetic run in fifty ended in another state."}, "notes": ["The moments are spins alone, and a site's is that within a sphere whose radius is about 0.4 of its atom's shortest bond.", "A label such as Co1 counts that element's sites, in the structure's order.", "Moments that are too large can reverse the polarisation's sign, as they do in iron.", "r²SCAN puts the magnetic metals Cr, Fe and Co too low in energy beside many of their compounds, so one that has been made can seem unstable, most of all where that element is among its competing phases.", "In our tests r²SCAN made most magnetic metals' net moments too large, a few by over half. A weak moment can be several times too large, and even a large one may not be real."], "caution": "Some of these results are doubtful; see the notes after them.", "values": {"magnetic_order": "ferromagnetic", "kind_of_order_is_decided_in_this_method": true, "net_moment_μB_per_formula_unit": 8.14, "magnetisation_T": 2.14, "site_moments_μB": {"Fe": 2.95, "Co1": 1.88, "Co2": 1.9}, "spin_polarisation_at_fermi_level_percent": -71, "list_of_orders": [{"order": "parallel spins", "energy_meV_per_magnetic_atom": 0}, {"order": "spins opposed in none of the Co1–Co2 pairs at 2.43 Å, none of the Co1–Fe pairs at 2.44 Å, all of the Co2–Co2 pairs at 2.45 Å and none of the Co1–Fe pairs at 2.47 Å", "energy_meV_per_magnetic_atom": 205}, {"order": "spins opposed in all of the Co1–Co2 pairs at 2.43 Å, none of the Co1–Fe pairs at 2.44 Å, all of the Co2–Co2 pairs at 2.45 Å and none of the Co1–Fe pairs at 2.47 Å", "energy_meV_per_magnetic_atom": 241}, {"order": "Co opposed to Fe (spins opposed in none of the Co1–Co2 pairs at 2.43 Å, all of the Co1–Fe pairs at 2.44 Å, none of the Co2–Co2 pairs at 2.45 Å and all of the Co1–Fe pairs at 2.47 Å)", "energy_meV_per_magnetic_atom": 303}]}, "structure": {"cell": {"a": 4.441, "b": 8.162, "c": 4.885}, "sites": [["Fe", "4c", 0.0583, 0.25, 0.1186], ["Co", "4c", 0.0657, 0.25, 0.6218], ["Co", "8d", 0.2413, 0.5046, 0.374]], "relaxed_in": "r²SCAN", "starting_structure": "a calculated one from the Alexandria database"}, "ground_state": {"method": "r²SCAN", "program": "dft", "energy_above_hull_meV_per_atom": 134}, "notes_on_the_results": {"notes": ["By their coarse meshes of k-points, the list's energies can be several meV off.", "The polarisation is averaged over about 0.1 eV, and is negative since it favours the minority spin.", "Another structure of this formula, one from the Materials Project in space group Pm-3m, lies 37 meV per atom below the crystal.", "This is the lowest state found from 16 collinear starts. The list's distances and energies, per Fe or Co atom, are from rougher runs with fewer k-points, on the structure relaxed from parallel spins. With the two compared states relaxed and with the full k-points, the best other state of this shape lies 180 meV per Fe or Co atom higher. One opposed order ends in a cell of another shape, which differs from this one by a strain of up to 12%, and lies 138 meV per Fe or Co atom above this state. That isn't a coupling of the spins. The list leaves out further states, from +264 up."]}}